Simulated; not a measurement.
{"formula": "BaCu8Mg2V6O26", "space_group": "Pm", "property": "electric field gradients and quadrupole couplings", "method": {"name": "r²SCAN+U (U = 3 eV on Cu and 1 eV on V)", "program": "dft", "known_error": "In our tests on 74 crystals, none a known magnet or with a U, 83 quadrupole couplings lay typically 10% from the measured ones, but small ones can be far off, and in four salts with nearly degenerate d orbitals Fe's Mössbauer splittings were mostly 1.6 to 3 times too large."}, "notes": ["The gradients are for atoms at rest. Vzz is the tensor's principal value of largest size. A coupling is the size of eQVzz/h, for the isotope's tabulated quadrupole moment Q (Stone, IAEA, INDC(NDS)-0833, 2021). A site's number counts its element's sites in the structure's order.", "The gradients are those of the magnetic state, whose order, uneven filling of the orbitals or slight distortion can give a site a gradient or an asymmetry that the structure's symmetry forbids. Where it makes a site's atoms differ, the largest is given. An NQR line leaves out the hyperfine field of that order, which would split it.", "The remaining notes are on the crystal's structure and ground state.", "In our tests on ten oxides and oxychlorides of divalent Cu, the gap in r²SCAN with a U missed measured ones by 0.4 eV on average, and was from 1.0 too narrow to 0.4 too wide.", "r²SCAN+U can choose the wrong magnetic order, or give one to a crystal that really has none."], "caution": "Some of these results are doubtful; see the notes after them.", "structure": {"cell": {"a": 8.326, "b": 5.989, "c": 10.737, "beta": 98.27}, "sites": [["Ba", "1a", -0.0029, 0, -0.0008], ["Cu", "1a", 0.0947, 0, 0.6921], ["Cu", "1a", 0.343, 0, 0.5286], ["Cu", "1b", 0.6319, 0.5, 0.6461], ["Cu", "1b", 0.8787, 0.5, 0.4734], ["Cu", "2c", 0.3797, 0.2477, 0.8203], ["Cu", "2c", 0.5933, 0.2532, 0.3554], ["Mg", "1a", 0.2946, 0, 0.2393], ["Mg", "1b", 0.6806, 0.5, 0.9526], ["V", "1a", 0.6096, 0, 0.0834], ["V", "1a", 0.6677, 0, 0.7131], ["V", "1a", 0.9584, 0, 0.3751], ["V", "1b", 0.0138, 0.5, 0.7982], ["V", "1b", 0.3037, 0.5, 0.4624], ["V", "1b", 0.35, 0.5, 0.0919], ["O", "1a", 0.057, 0, 0.2503], ["O", "1a", 0.1046, 0, 0.5099], ["O", "1a", 0.329, 0, 0.707], ["O", "1a", 0.4475, 0, 0.972], ["O", "1a", 0.5424, 0, 0.242], ["O", "1a", 0.578, 0, 0.5601], ["O", "1a", 0.8691, 0, 0.7166], ["O", "1b", 0.1074, 0.5, 0.4704], ["O", "1b", 0.398, 0.5, 0.6156], ["O", "1b", 0.4278, 0.5, 0.935], ["O", "1b", 0.5139, 0.5, 0.2006], ["O", "1b", 0.645, 0.5, 0.4679], ["O", "1b", 0.8717, 0.5, 0.6637], ["O", "1b", 0.9128, 0.5, 0.9208], ["O", "2c", 0.1378, 0.2665, 0.8134], ["O", "2c", 0.245, 0.2638, 0.1111], ["O", "2c", 0.3557, 0.2498, 0.3886], ["O", "2c", 0.6173, 0.2482, 0.7878], ["O", "2c", 0.7249, 0.2223, 0.0595], ["O", "2c", 0.8308, 0.2248, 0.3683]], "relaxed_in": "r²SCAN+U (U = 3 eV on Cu and 1 eV on V)", "starting_structure": "a calculated one from the Materials Project"}, "values": {"sites": {"Ba": {"Vzz_1e21_V_per_m2": -3.8, "asymmetry": 0.12, "isotope": "137Ba", "quadrupole_coupling_size_MHz": 21.7, "highest_NQR_line_MHz": 10.9}, "Cu1": {"Vzz_1e21_V_per_m2": 21.9, "asymmetry": 0.24, "Vzz_axis": "along a (towards a neighbouring O)", "isotope": "63Cu", "quadrupole_coupling_size_MHz": 116, "highest_NQR_line_MHz": 58.7}, "Cu2": {"Vzz_1e21_V_per_m2": 17.3, "asymmetry": 0.86, "Vzz_axis": "towards a neighbouring O", "isotope": "63Cu", "quadrupole_coupling_size_MHz": 92.3, "highest_NQR_line_MHz": 51.5}, "Cu3": {"Vzz_1e21_V_per_m2": 16.1, "asymmetry": 0.96, "Vzz_axis": "towards a neighbouring O", "isotope": "63Cu", "quadrupole_coupling_size_MHz": 85.5, "highest_NQR_line_MHz": 48.9}, "Cu4": {"Vzz_1e21_V_per_m2": 22.8, "asymmetry": 0.03, "Vzz_axis": "along a (towards a neighbouring O)", "isotope": "63Cu", "quadrupole_coupling_size_MHz": 121, "highest_NQR_line_MHz": 60.8}, "Cu5": {"Vzz_1e21_V_per_m2": -16.4, "asymmetry": 0.67, "Vzz_axis": "at 89° to its shortest bond (to O)", "isotope": "63Cu", "quadrupole_coupling_size_MHz": 87.2, "highest_NQR_line_MHz": 46.7}, "Cu6": {"Vzz_1e21_V_per_m2": -16.0, "asymmetry": 0.58, "Vzz_axis": "at 89° to its shortest bond (to O)", "isotope": "63Cu", "quadrupole_coupling_size_MHz": 85.1, "highest_NQR_line_MHz": 44.8}, "Mg1": {"Vzz_1e21_V_per_m2": -1.4, "asymmetry": 0.66, "isotope": "25Mg", "quadrupole_coupling_size_MHz": 6.75, "highest_NQR_line_MHz": 1.89}, "Mg2": {"Vzz_1e21_V_per_m2": 1.54, "asymmetry": 0.33, "isotope": "25Mg", "quadrupole_coupling_size_MHz": 7.4, "highest_NQR_line_MHz": 2.17}, "V1": {"Vzz_1e21_V_per_m2": -1.03, "asymmetry": 0.8, "isotope": "51V", "quadrupole_coupling_size_MHz": 1.29, "highest_NQR_line_MHz": 0.258}, "V2": {"Vzz_1e21_V_per_m2": 2.32, "asymmetry": 0.11, "isotope": "51V", "quadrupole_coupling_size_MHz": 2.92, "highest_NQR_line_MHz": 0.624}, "V3": {"Vzz_1e21_V_per_m2": -1.86, "asymmetry": 0.66, "isotope": "51V", "quadrupole_coupling_size_MHz": 2.34, "highest_NQR_line_MHz": 0.479}, "V4": {"Vzz_1e21_V_per_m2": -1.79, "asymmetry": 0.3, "isotope": "51V", "quadrupole_coupling_size_MHz": 2.25, "highest_NQR_line_MHz": 0.478}, "V5": {"Vzz_1e21_V_per_m2": -1.3, "asymmetry": 0.9, "isotope": "51V", "quadrupole_coupling_size_MHz": 1.63, "highest_NQR_line_MHz": 0.319}, "V6": {"Vzz_1e21_V_per_m2": -3.51, "asymmetry": 1.0, "isotope": "51V", "quadrupole_coupling_size_MHz": 4.41, "highest_NQR_line_MHz": 0.844}, "O1": {"Vzz_1e21_V_per_m2": 2.25, "asymmetry": 0.93, "isotope": "17O", "quadrupole_coupling_size_MHz": 1.39, "highest_NQR_line_MHz": 0.373}, "O2": {"Vzz_1e21_V_per_m2": -5.52, "asymmetry": 0.27, "isotope": "17O", "quadrupole_coupling_size_MHz": 3.42, "highest_NQR_line_MHz": 1.01}, "O3": {"Vzz_1e21_V_per_m2": 2.55, "asymmetry": 0.16, "isotope": "17O", "quadrupole_coupling_size_MHz": 1.58, "highest_NQR_line_MHz": 0.472}, "O4": {"Vzz_1e21_V_per_m2": 2.14, "asymmetry": 0.28, "isotope": "17O", "quadrupole_coupling_size_MHz": 1.32, "highest_NQR_line_MHz": 0.392}, "O5": {"Vzz_1e21_V_per_m2": -4.44, "asymmetry": 0.49, "isotope": "17O", "quadrupole_coupling_size_MHz": 2.75, "highest_NQR_line_MHz": 0.789}, "O6": {"Vzz_1e21_V_per_m2": 3.71, "asymmetry": 0.36, "isotope": "17O", "quadrupole_coupling_size_MHz": 2.29, "highest_NQR_line_MHz": 0.672}, "O7": {"Vzz_1e21_V_per_m2": 4.26, "asymmetry": 0.2, "isotope": "17O", "quadrupole_coupling_size_MHz": 2.64, "highest_NQR_line_MHz": 0.785}, "O8": {"Vzz_1e21_V_per_m2": 4.18, "asymmetry": 0.02, "isotope": "17O", "quadrupole_coupling_size_MHz": 2.59, "highest_NQR_line_MHz": 0.776}, "O9": {"Vzz_1e21_V_per_m2": 3.84, "asymmetry": 0.21, "isotope": "17O", "quadrupole_coupling_size_MHz": 2.38, "highest_NQR_line_MHz": 0.707}, "O10": {"Vzz_1e21_V_per_m2": -4.44, "asymmetry": 0.59, "isotope": "17O", "quadrupole_coupling_size_MHz": 2.75, "highest_NQR_line_MHz": 0.778}, "O11": {"Vzz_1e21_V_per_m2": -2.07, "asymmetry": 0.9, "isotope": "17O", "quadrupole_coupling_size_MHz": 1.28, "highest_NQR_line_MHz": 0.344}, "O12": {"Vzz_1e21_V_per_m2": 3.09, "asymmetry": 0.15, "isotope": "17O", "quadrupole_coupling_size_MHz": 1.91, "highest_NQR_line_MHz": 0.571}, "O13": {"Vzz_1e21_V_per_m2": -4.47, "asymmetry": 0.47, "isotope": "17O", "quadrupole_coupling_size_MHz": 2.77, "highest_NQR_line_MHz": 0.797}, "O14": {"Vzz_1e21_V_per_m2": 1.27, "asymmetry": 0.66, "isotope": "17O", "quadrupole_coupling_size_MHz": 0.787, "highest_NQR_line_MHz": 0.22}, "O15": {"Vzz_1e21_V_per_m2": -3.65, "asymmetry": 0.72, "isotope": "17O", "quadrupole_coupling_size_MHz": 2.26, "highest_NQR_line_MHz": 0.627}, "O16": {"Vzz_1e21_V_per_m2": 2.64, "asymmetry": 0.99, "isotope": "17O", "quadrupole_coupling_size_MHz": 1.63, "highest_NQR_line_MHz": 0.432}, "O17": {"Vzz_1e21_V_per_m2": -3.41, "asymmetry": 0.43, "isotope": "17O", "quadrupole_coupling_size_MHz": 2.11, "highest_NQR_line_MHz": 0.613}, "O18": {"Vzz_1e21_V_per_m2": -3.24, "asymmetry": 0.46, "isotope": "17O", "quadrupole_coupling_size_MHz": 2.01, "highest_NQR_line_MHz": 0.58}, "O19": {"Vzz_1e21_V_per_m2": 1.98, "asymmetry": 0.8, "isotope": "17O", "quadrupole_coupling_size_MHz": 1.23, "highest_NQR_line_MHz": 0.335}, "O20": {"Vzz_1e21_V_per_m2": -4.76, "asymmetry": 0.43, "isotope": "17O", "quadrupole_coupling_size_MHz": 2.95, "highest_NQR_line_MHz": 0.855}}}, "ground_state": {"method": "r²SCAN+U", "program": "dft", "energy_above_hull_meV_per_atom": 14, "magnetic_order": "ferrimagnetic"}, "notes_on_the_results": {"notes": ["By Löwdin's projections, Cu1's d orbitals hold 9.24 electrons, and dxy + dx²−y² − (dxz + dyz)/2 − dz² is +0.65, with z along the axis of Vzz; Cu2's d orbitals hold 9.26 electrons, and dxy + dx²−y² − (dxz + dyz)/2 − dz² is +0.55, with z along the axis of Vzz; Cu4's d orbitals hold 9.23 electrons, and dxy + dx²−y² − (dxz + dyz)/2 − dz² is +0.68, with z along the axis of Vzz. These counts move charge from anions to cations, so they compare only between sites with like neighbours, and to about 0.03 electron. A positive imbalance makes Vzz more positive, but uneven p orbitals, which aren't counted, often outweigh it.", "Where the asymmetry is near 1, Vzz's sign and axis say little.", "The remaining notes are on the crystal's structure and ground state.", "Its opposed Cu moments are equal, as in an antiferromagnet, and it counts as ferrimagnetic only because no symmetry relates their sites.", "The electrons with a U may settle in several states, and this is the lowest that a search found in this cell."]}, "run_times": {"this_property": ["r²SCAN+U single point with electric field gradients (43 atoms, 80 k-points, spin-polarised): 5.5 min on 16 vCPUs (Intel Xeon).", "r²SCAN+U single point (43 atoms, 80 k-points, spin-polarised): 2.1 min on 16 vCPUs (AMD EPYC).", "Together these used 2.0 vCPU-hours."]}}